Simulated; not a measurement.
{"series": "A molecule breaks one of a surface atom's bonds (the etchant: HCl; the proton's relay: none; the surface: Si(110), with one H on each top Si atom; the site: 1; the atom's end groups: H; the atom's bonds to the solid: 3; the kind of bond: one to the solid)", "what_changes": "the bond", "about": "These values are gathered from the members' own records, and the series may have further members that aren't given here. A pair of members is compared in the methods that have both. The methods disagree on it if two put it in opposite orders, each by more than any stated margin, and it's otherwise too close to tell if one is within that margin. Signs are counted likewise. A percentage is null where the mean size is within the margin. Agreement between methods doesn't show that they're right.", "quantities": [{"quantity": "the barrier from the lowest earlier minimum on the surface to the saddle, in eV", "methods_and_checks": ["Plane-wave PAW DFT on slabs in VASP 6.6.1, with no zero-point terms. A learned potential proposed the structures, r²SCAN+rVV10 converged them, and any other method is a single point on those. Where 17 saddles from the same search were set against experiments, mostly for small molecules on silicon and metals, r²SCAN+rVV10's energy from the gas was off by 0.38 eV on average (70% of their mean size), and too low in 16. Against seven measured activation energies of eliminations from silanes, halodisilanes and germanes in the gas, r²SCAN+rVV10 with zero-point terms was off by 0.18 eV on average (8%), and missed our mark on the changes between like reactions (0.28 eV off, or about 100% of their mean size). On those molecules ωB97M-V (7%) and CCSD(T) (5%) met our marks. The highest step of one atom's removal didn't predict the measured activation energies of eight whole etches of Si and SiO₂, and missed our mark. Three of those, all by halogens or their atoms, had a stage for which no path to a stable product was found, and the other five were off by 0.8 eV on average (about 80%). These checks, and any counts of repeated searches, are from calculations in our DFT code, another code. The quickest 26 of 28 steps that were searched afresh in both codes had the same sort of outcome, though in one a search found only a part of the path. Their r²SCAN+rVV10 barriers and other energies differed by a mean 0.018 eV (under 2%), and by at most 0.05 eV but for two reaction energies (0.13 and 0.28 eV), whose searches probably found different products. The other 2 weren't compared. RPBE has no dispersion term, so can put a state that dispersion binds, as it does a large adsorbed molecule, far too high. The methods' agreement is therefore also counted without it. A value “on a cluster” is a hybrid's on the slab, corrected to the named method on a cluster that is cut from it, and so isn't independent of that hybrid's."], "members": [{"member": "to *Si (a back bond)", "r²SCAN+rVV10": 2.17, "CCSD(T) on a cluster": 2.49, "HSE06-D3(BJ)": 2.27, "rev-vdW-DF2": 2.03, "RPBE": 2.51, "ωB97M-V on a cluster": 2.44}, {"member": "to *SiH (a chain bond)", "r²SCAN+rVV10": 1.79, "CCSD(T) on a cluster": 2.09, "HSE06-D3(BJ)": 1.91, "rev-vdW-DF2": 1.67, "RPBE": 1.89, "ωB97M-V on a cluster": 1.99}], "agreement": {"margin": 0.03, "all methods but CCSD(T) on a cluster and RPBE and ωB97M-V on a cluster": {"on_each_member's_sign": {"agree": 2, "disagree": 0}, "on_each_pair's_order": {"agree": 1, "disagree": 0}}, "all methods": {"on_each_member's_sign": {"agree": 2, "disagree": 0}, "on_each_pair's_order": {"agree": 1, "disagree": 0}}, "HSE06-D3(BJ) against r²SCAN+rVV10": {"on_each_member's_sign": {"agree": 2, "disagree": 0}, "on_each_pair's_order": {"agree": 1, "disagree": 0}, "mean_difference": 0.11, "mean_absolute_difference_as_percent_of_the_mean_size": 5.6, "mean_absolute_difference_in_changes_between_members_as_percent_of_their_mean_size": 5.3}, "rev-vdW-DF2 against r²SCAN+rVV10": {"on_each_member's_sign": {"agree": 2, "disagree": 0}, "on_each_pair's_order": {"agree": 1, "disagree": 0}, "mean_difference": -0.13, "mean_absolute_difference_as_percent_of_the_mean_size": 6.6, "mean_absolute_difference_in_changes_between_members_as_percent_of_their_mean_size": 5.3}, "CCSD(T) on a cluster against r²SCAN+rVV10": {"on_each_member's_sign": {"agree": 2, "disagree": 0}, "on_each_pair's_order": {"agree": 1, "disagree": 0}, "mean_difference": 0.31, "mean_absolute_difference_as_percent_of_the_mean_size": 15.7, "mean_absolute_difference_in_changes_between_members_as_percent_of_their_mean_size": 5.3}, "RPBE against r²SCAN+rVV10": {"on_each_member's_sign": {"agree": 2, "disagree": 0}, "on_each_pair's_order": {"agree": 1, "disagree": 0}, "mean_difference": 0.22, "mean_absolute_difference_as_percent_of_the_mean_size": 11.1, "mean_absolute_difference_in_changes_between_members_as_percent_of_their_mean_size": 63.2}, "ωB97M-V on a cluster against r²SCAN+rVV10": {"on_each_member's_sign": {"agree": 2, "disagree": 0}, "on_each_pair's_order": {"agree": 1, "disagree": 0}, "mean_difference": 0.235, "mean_absolute_difference_as_percent_of_the_mean_size": 11.9, "mean_absolute_difference_in_changes_between_members_as_percent_of_their_mean_size": 18.4}}}, {"quantity": "the largest rise on the whole way from the reactants to the products, any desorption included, in eV", "methods_and_checks": ["Plane-wave PAW DFT on slabs in VASP 6.6.1, with no zero-point terms. A learned potential proposed the structures, r²SCAN+rVV10 converged them, and any other method is a single point on those. Where 17 saddles from the same search were set against experiments, mostly for small molecules on silicon and metals, r²SCAN+rVV10's energy from the gas was off by 0.38 eV on average (70% of their mean size), and too low in 16. Against seven measured activation energies of eliminations from silanes, halodisilanes and germanes in the gas, r²SCAN+rVV10 with zero-point terms was off by 0.18 eV on average (8%), and missed our mark on the changes between like reactions (0.28 eV off, or about 100% of their mean size). On those molecules ωB97M-V (7%) and CCSD(T) (5%) met our marks. The highest step of one atom's removal didn't predict the measured activation energies of eight whole etches of Si and SiO₂, and missed our mark. Three of those, all by halogens or their atoms, had a stage for which no path to a stable product was found, and the other five were off by 0.8 eV on average (about 80%). These checks, and any counts of repeated searches, are from calculations in our DFT code, another code. The quickest 26 of 28 steps that were searched afresh in both codes had the same sort of outcome, though in one a search found only a part of the path. Their r²SCAN+rVV10 barriers and other energies differed by a mean 0.018 eV (under 2%), and by at most 0.05 eV but for two reaction energies (0.13 and 0.28 eV), whose searches probably found different products. The other 2 weren't compared. RPBE has no dispersion term, so can put a state that dispersion binds, as it does a large adsorbed molecule, far too high. The methods' agreement is therefore also counted without it. A value “on a cluster” is a hybrid's on the slab, corrected to the named method on a cluster that is cut from it, and so isn't independent of that hybrid's."], "members": [{"member": "to *Si (a back bond)", "r²SCAN+rVV10": 2.17, "CCSD(T) on a cluster": 2.49, "HSE06-D3(BJ)": 2.27, "rev-vdW-DF2": 2.03, "RPBE": 2.55, "ωB97M-V on a cluster": 2.44}, {"member": "to *SiH (a chain bond)", "r²SCAN+rVV10": 1.79, "CCSD(T) on a cluster": 2.09, "HSE06-D3(BJ)": 1.91, "rev-vdW-DF2": 1.67, "RPBE": 1.93, "ωB97M-V on a cluster": 1.99}], "agreement": {"margin": 0.03, "all methods but CCSD(T) on a cluster and RPBE and ωB97M-V on a cluster": {"on_each_member's_sign": {"agree": 2, "disagree": 0}, "on_each_pair's_order": {"agree": 1, "disagree": 0}}, "all methods": {"on_each_member's_sign": {"agree": 2, "disagree": 0}, "on_each_pair's_order": {"agree": 1, "disagree": 0}}, "HSE06-D3(BJ) against r²SCAN+rVV10": {"on_each_member's_sign": {"agree": 2, "disagree": 0}, "on_each_pair's_order": {"agree": 1, "disagree": 0}, "mean_difference": 0.11, "mean_absolute_difference_as_percent_of_the_mean_size": 5.6, "mean_absolute_difference_in_changes_between_members_as_percent_of_their_mean_size": 5.3}, "rev-vdW-DF2 against r²SCAN+rVV10": {"on_each_member's_sign": {"agree": 2, "disagree": 0}, "on_each_pair's_order": {"agree": 1, "disagree": 0}, "mean_difference": -0.13, "mean_absolute_difference_as_percent_of_the_mean_size": 6.6, "mean_absolute_difference_in_changes_between_members_as_percent_of_their_mean_size": 5.3}, "CCSD(T) on a cluster against r²SCAN+rVV10": {"on_each_member's_sign": {"agree": 2, "disagree": 0}, "on_each_pair's_order": {"agree": 1, "disagree": 0}, "mean_difference": 0.31, "mean_absolute_difference_as_percent_of_the_mean_size": 15.7, "mean_absolute_difference_in_changes_between_members_as_percent_of_their_mean_size": 5.3}, "RPBE against r²SCAN+rVV10": {"on_each_member's_sign": {"agree": 2, "disagree": 0}, "on_each_pair's_order": {"agree": 1, "disagree": 0}, "mean_difference": 0.26, "mean_absolute_difference_as_percent_of_the_mean_size": 13.1, "mean_absolute_difference_in_changes_between_members_as_percent_of_their_mean_size": 63.2}, "ωB97M-V on a cluster against r²SCAN+rVV10": {"on_each_member's_sign": {"agree": 2, "disagree": 0}, "on_each_pair's_order": {"agree": 1, "disagree": 0}, "mean_difference": 0.235, "mean_absolute_difference_as_percent_of_the_mean_size": 11.9, "mean_absolute_difference_in_changes_between_members_as_percent_of_their_mean_size": 18.4}}}, {"quantity": "the saddle's energy from the gas, in eV", "methods_and_checks": ["Plane-wave PAW DFT on slabs in VASP 6.6.1, with no zero-point terms. A learned potential proposed the structures, r²SCAN+rVV10 converged them, and any other method is a single point on those. Where 17 saddles from the same search were set against experiments, mostly for small molecules on silicon and metals, r²SCAN+rVV10's energy from the gas was off by 0.38 eV on average (70% of their mean size), and too low in 16. Against seven measured activation energies of eliminations from silanes, halodisilanes and germanes in the gas, r²SCAN+rVV10 with zero-point terms was off by 0.18 eV on average (8%), and missed our mark on the changes between like reactions (0.28 eV off, or about 100% of their mean size). On those molecules ωB97M-V (7%) and CCSD(T) (5%) met our marks. The highest step of one atom's removal didn't predict the measured activation energies of eight whole etches of Si and SiO₂, and missed our mark. Three of those, all by halogens or their atoms, had a stage for which no path to a stable product was found, and the other five were off by 0.8 eV on average (about 80%). These checks, and any counts of repeated searches, are from calculations in our DFT code, another code. The quickest 26 of 28 steps that were searched afresh in both codes had the same sort of outcome, though in one a search found only a part of the path. Their r²SCAN+rVV10 barriers and other energies differed by a mean 0.018 eV (under 2%), and by at most 0.05 eV but for two reaction energies (0.13 and 0.28 eV), whose searches probably found different products. The other 2 weren't compared. RPBE has no dispersion term, so can put a state that dispersion binds, as it does a large adsorbed molecule, far too high. The methods' agreement is therefore also counted without it. A value “on a cluster” is a hybrid's on the slab, corrected to the named method on a cluster that is cut from it, and so isn't independent of that hybrid's."], "members": [{"member": "to *Si (a back bond)", "r²SCAN+rVV10": 2.03, "CCSD(T) on a cluster": 2.35, "HSE06-D3(BJ)": 2.1, "rev-vdW-DF2": 1.89, "RPBE": 2.55, "ωB97M-V on a cluster": 2.31}, {"member": "to *SiH (a chain bond)", "r²SCAN+rVV10": 1.65, "CCSD(T) on a cluster": 1.96, "HSE06-D3(BJ)": 1.74, "rev-vdW-DF2": 1.52, "RPBE": 1.93, "ωB97M-V on a cluster": 1.85}], "agreement": {"margin": 0.03, "all methods but CCSD(T) on a cluster and RPBE and ωB97M-V on a cluster": {"on_each_member's_sign": {"agree": 2, "disagree": 0}, "on_each_pair's_order": {"agree": 1, "disagree": 0}}, "all methods": {"on_each_member's_sign": {"agree": 2, "disagree": 0}, "on_each_pair's_order": {"agree": 1, "disagree": 0}}, "HSE06-D3(BJ) against r²SCAN+rVV10": {"on_each_member's_sign": {"agree": 2, "disagree": 0}, "on_each_pair's_order": {"agree": 1, "disagree": 0}, "mean_difference": 0.08, "mean_absolute_difference_as_percent_of_the_mean_size": 4.3, "mean_absolute_difference_in_changes_between_members_as_percent_of_their_mean_size": 5.3}, "rev-vdW-DF2 against r²SCAN+rVV10": {"on_each_member's_sign": {"agree": 2, "disagree": 0}, "on_each_pair's_order": {"agree": 1, "disagree": 0}, "mean_difference": -0.135, "mean_absolute_difference_as_percent_of_the_mean_size": 7.3, "mean_absolute_difference_in_changes_between_members_as_percent_of_their_mean_size": 2.6}, "CCSD(T) on a cluster against r²SCAN+rVV10": {"on_each_member's_sign": {"agree": 2, "disagree": 0}, "on_each_pair's_order": {"agree": 1, "disagree": 0}, "mean_difference": 0.315, "mean_absolute_difference_as_percent_of_the_mean_size": 17.1, "mean_absolute_difference_in_changes_between_members_as_percent_of_their_mean_size": 2.6}, "RPBE against r²SCAN+rVV10": {"on_each_member's_sign": {"agree": 2, "disagree": 0}, "on_each_pair's_order": {"agree": 1, "disagree": 0}, "mean_difference": 0.4, "mean_absolute_difference_as_percent_of_the_mean_size": 21.7, "mean_absolute_difference_in_changes_between_members_as_percent_of_their_mean_size": 63.2}, "ωB97M-V on a cluster against r²SCAN+rVV10": {"on_each_member's_sign": {"agree": 2, "disagree": 0}, "on_each_pair's_order": {"agree": 1, "disagree": 0}, "mean_difference": 0.24, "mean_absolute_difference_as_percent_of_the_mean_size": 13.0, "mean_absolute_difference_in_changes_between_members_as_percent_of_their_mean_size": 21.1}}}, {"quantity": "the adsorption energy, in eV", "methods_and_checks": ["Plane-wave PAW DFT on slabs in VASP 6.6.1, with no zero-point terms. A learned potential proposed the structures, r²SCAN+rVV10 converged them, and any other method is a single point on those. Where 17 saddles from the same search were set against experiments, mostly for small molecules on silicon and metals, r²SCAN+rVV10's energy from the gas was off by 0.38 eV on average (70% of their mean size), and too low in 16. Against seven measured activation energies of eliminations from silanes, halodisilanes and germanes in the gas, r²SCAN+rVV10 with zero-point terms was off by 0.18 eV on average (8%), and missed our mark on the changes between like reactions (0.28 eV off, or about 100% of their mean size). On those molecules ωB97M-V (7%) and CCSD(T) (5%) met our marks. The highest step of one atom's removal didn't predict the measured activation energies of eight whole etches of Si and SiO₂, and missed our mark. Three of those, all by halogens or their atoms, had a stage for which no path to a stable product was found, and the other five were off by 0.8 eV on average (about 80%). These checks, and any counts of repeated searches, are from calculations in our DFT code, another code. The quickest 26 of 28 steps that were searched afresh in both codes had the same sort of outcome, though in one a search found only a part of the path. Their r²SCAN+rVV10 barriers and other energies differed by a mean 0.018 eV (under 2%), and by at most 0.05 eV but for two reaction energies (0.13 and 0.28 eV), whose searches probably found different products. The other 2 weren't compared. RPBE has no dispersion term, so can put a state that dispersion binds, as it does a large adsorbed molecule, far too high. The methods' agreement is therefore also counted without it. A value “on a cluster” is a hybrid's on the slab, corrected to the named method on a cluster that is cut from it, and so isn't independent of that hybrid's."], "members": [{"member": "to *Si (a back bond)", "r²SCAN+rVV10": -0.13, "CCSD(T) on a cluster": -0.14, "HSE06-D3(BJ)": -0.17, "rev-vdW-DF2": -0.15, "RPBE": 0.03, "ωB97M-V on a cluster": -0.14}, {"member": "to *SiH (a chain bond)", "r²SCAN+rVV10": -0.14, "CCSD(T) on a cluster": -0.13, "HSE06-D3(BJ)": -0.17, "rev-vdW-DF2": -0.15, "RPBE": 0.04, "ωB97M-V on a cluster": -0.14}], "agreement": {"margin": 0.03, "all methods but CCSD(T) on a cluster and RPBE and ωB97M-V on a cluster": {"on_each_member's_sign": {"agree": 2, "disagree": 0}, "on_each_pair's_order": {"agree": 0, "disagree": 0, "too_close_to_tell": 1}}, "all methods": {"on_each_member's_sign": {"agree": 0, "disagree": 1, "too_close_to_tell": 1}, "on_each_pair's_order": {"agree": 0, "disagree": 0, "too_close_to_tell": 1}}, "HSE06-D3(BJ) against r²SCAN+rVV10": {"on_each_member's_sign": {"agree": 2, "disagree": 0}, "on_each_pair's_order": {"agree": 0, "disagree": 0, "too_close_to_tell": 1}, "mean_difference": -0.035, "mean_absolute_difference_as_percent_of_the_mean_size": 25.9, "mean_absolute_difference_in_changes_between_members_as_percent_of_their_mean_size": null}, "rev-vdW-DF2 against r²SCAN+rVV10": {"on_each_member's_sign": {"agree": 2, "disagree": 0}, "on_each_pair's_order": {"agree": 0, "disagree": 0, "too_close_to_tell": 1}, "mean_difference": -0.015, "mean_absolute_difference_as_percent_of_the_mean_size": 11.1, "mean_absolute_difference_in_changes_between_members_as_percent_of_their_mean_size": null}, "CCSD(T) on a cluster against r²SCAN+rVV10": {"on_each_member's_sign": {"agree": 2, "disagree": 0}, "on_each_pair's_order": {"agree": 0, "disagree": 0, "too_close_to_tell": 1}, "mean_difference": 0.0, "mean_absolute_difference_as_percent_of_the_mean_size": 7.4, "mean_absolute_difference_in_changes_between_members_as_percent_of_their_mean_size": null}, "RPBE against r²SCAN+rVV10": {"on_each_member's_sign": {"agree": 0, "disagree": 1, "too_close_to_tell": 1}, "on_each_pair's_order": {"agree": 0, "disagree": 0, "too_close_to_tell": 1}, "mean_difference": 0.17, "mean_absolute_difference_as_percent_of_the_mean_size": 125.9, "mean_absolute_difference_in_changes_between_members_as_percent_of_their_mean_size": null}, "ωB97M-V on a cluster against r²SCAN+rVV10": {"on_each_member's_sign": {"agree": 2, "disagree": 0}, "on_each_pair's_order": {"agree": 0, "disagree": 0, "too_close_to_tell": 1}, "mean_difference": -0.005, "mean_absolute_difference_as_percent_of_the_mean_size": 3.7, "mean_absolute_difference_in_changes_between_members_as_percent_of_their_mean_size": null}}}, {"quantity": "the reaction energy, in eV", "methods_and_checks": ["Plane-wave PAW DFT on slabs in VASP 6.6.1, with no zero-point terms. A learned potential proposed the structures, r²SCAN+rVV10 converged them, and any other method is a single point on those. Where 17 saddles from the same search were set against experiments, mostly for small molecules on silicon and metals, r²SCAN+rVV10's energy from the gas was off by 0.38 eV on average (70% of their mean size), and too low in 16. Against seven measured activation energies of eliminations from silanes, halodisilanes and germanes in the gas, r²SCAN+rVV10 with zero-point terms was off by 0.18 eV on average (8%), and missed our mark on the changes between like reactions (0.28 eV off, or about 100% of their mean size). On those molecules ωB97M-V (7%) and CCSD(T) (5%) met our marks. The highest step of one atom's removal didn't predict the measured activation energies of eight whole etches of Si and SiO₂, and missed our mark. Three of those, all by halogens or their atoms, had a stage for which no path to a stable product was found, and the other five were off by 0.8 eV on average (about 80%). These checks, and any counts of repeated searches, are from calculations in our DFT code, another code. The quickest 26 of 28 steps that were searched afresh in both codes had the same sort of outcome, though in one a search found only a part of the path. Their r²SCAN+rVV10 barriers and other energies differed by a mean 0.018 eV (under 2%), and by at most 0.05 eV but for two reaction energies (0.13 and 0.28 eV), whose searches probably found different products. The other 2 weren't compared. RPBE has no dispersion term, so can put a state that dispersion binds, as it does a large adsorbed molecule, far too high. The methods' agreement is therefore also counted without it. A value “on a cluster” is a hybrid's on the slab, corrected to the named method on a cluster that is cut from it, and so isn't independent of that hybrid's."], "members": [{"member": "to *Si (a back bond)", "r²SCAN+rVV10": -0.4, "CCSD(T) on a cluster": -0.34, "HSE06-D3(BJ)": -0.32, "rev-vdW-DF2": -0.39, "RPBE": 0.01, "ωB97M-V on a cluster": -0.45}, {"member": "to *SiH (a chain bond)", "r²SCAN+rVV10": 0.13, "CCSD(T) on a cluster": 0.13, "HSE06-D3(BJ)": 0.11, "rev-vdW-DF2": 0.13, "RPBE": 0.71, "ωB97M-V on a cluster": 0.0}], "agreement": {"margin": 0.03, "all methods but CCSD(T) on a cluster and RPBE and ωB97M-V on a cluster": {"on_each_member's_sign": {"agree": 2, "disagree": 0}, "on_each_pair's_order": {"agree": 1, "disagree": 0}}, "all methods": {"on_each_member's_sign": {"agree": 0, "disagree": 0, "too_close_to_tell": 2}, "on_each_pair's_order": {"agree": 1, "disagree": 0}}, "HSE06-D3(BJ) against r²SCAN+rVV10": {"on_each_member's_sign": {"agree": 2, "disagree": 0}, "on_each_pair's_order": {"agree": 1, "disagree": 0}, "mean_difference": 0.03, "mean_absolute_difference_as_percent_of_the_mean_size": 18.9, "mean_absolute_difference_in_changes_between_members_as_percent_of_their_mean_size": 18.9}, "rev-vdW-DF2 against r²SCAN+rVV10": {"on_each_member's_sign": {"agree": 2, "disagree": 0}, "on_each_pair's_order": {"agree": 1, "disagree": 0}, "mean_difference": 0.005, "mean_absolute_difference_as_percent_of_the_mean_size": 1.9, "mean_absolute_difference_in_changes_between_members_as_percent_of_their_mean_size": 1.9}, "CCSD(T) on a cluster against r²SCAN+rVV10": {"on_each_member's_sign": {"agree": 2, "disagree": 0}, "on_each_pair's_order": {"agree": 1, "disagree": 0}, "mean_difference": 0.03, "mean_absolute_difference_as_percent_of_the_mean_size": 11.3, "mean_absolute_difference_in_changes_between_members_as_percent_of_their_mean_size": 11.3}, "RPBE against r²SCAN+rVV10": {"on_each_member's_sign": {"agree": 1, "disagree": 0, "too_close_to_tell": 1}, "on_each_pair's_order": {"agree": 1, "disagree": 0}, "mean_difference": 0.495, "mean_absolute_difference_as_percent_of_the_mean_size": 186.8, "mean_absolute_difference_in_changes_between_members_as_percent_of_their_mean_size": 32.1}, "ωB97M-V on a cluster against r²SCAN+rVV10": {"on_each_member's_sign": {"agree": 1, "disagree": 0, "too_close_to_tell": 1}, "on_each_pair's_order": {"agree": 1, "disagree": 0}, "mean_difference": -0.09, "mean_absolute_difference_as_percent_of_the_mean_size": 34.0, "mean_absolute_difference_in_changes_between_members_as_percent_of_their_mean_size": 15.1}}}]}